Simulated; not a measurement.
{"formula": "Co2FePaO6", "space_group": "R3", "property": "a calculation that gave no result", "of": {"calculation": "magnetocrystalline anisotropy", "settings": {"functional": "r2SCAN", "self-consistent": true}}, "method": {"name": "magnetocrystalline anisotropy, for the crystal as relaxed in r²SCAN+U (U = 2.3 eV on Co and 2.5 eV on Fe)", "program": "dft"}, "notes": ["The remaining notes are on the crystal's structure and ground state.", "Few compounds of Pa have been made, so a missing competing phase is likelier than usual.", "In our tests on oxides, the gap in r²SCAN with a U missed measured ones by 0.5 eV on average, and was about as often too wide as too narrow.", "r²SCAN+U can choose the wrong magnetic order, or give one to a crystal that really has none."], "structure": {"cell": {"a": 5.313, "c": 14.295}, "sites": [["Co", "3a", 0, 0, 0], ["Co", "3a", 0, 0, 0.5029], ["Fe", "3a", 0, 0, 0.7121], ["Pa", "3a", 0, 0, 0.213], ["O", "9b", 0.0363, 0.3797, 0.2799], ["O", "9b", 0.0261, 0.6789, 0.7765]], "relaxed_in": "r²SCAN+U (U = 2.3 eV on Co and 2.5 eV on Fe)", "starting_structure": "a calculated one from the Alexandria database"}, "ground_state": {"method": "r²SCAN+U", "program": "dft", "energy_above_hull_meV_per_atom": 70, "magnetic_order": "ferrimagnetic"}, "notes_on_the_results": {"notes": ["The anisotropy is not settled, since r²SCAN loses the gap that the crystal has in its ground state. The finest k-mesh has 343 points, with 74 empty bands and a smearing of 0.1 eV."]}, "run_times": {"this_calculation": ["r²SCAN single point with force-theorem magnetic anisotropy (10 atoms, 98 k-points, spin-polarised): 51 s on 4 vCPUs (Intel Xeon).", "r²SCAN single point with force-theorem magnetic anisotropy (10 atoms, 7×7×7 k-mesh, spin-polarised): 40 s on 16 vCPUs (Intel Xeon).", "pymatgen, Ewald sums of magnetic dipoles: 1 s on 4 vCPUs (AMD EPYC).", "Together these used 14 vCPU-minutes."]}}